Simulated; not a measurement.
{"formula": "C12H14N4NiO6", "space_group": "P-1", "property": "orbital make-up of the electronic states", "method": {"name": "r²SCAN+rVV10, with Löwdin's projections of the states", "program": "our DFT code", "known_error": "In our tests on 61 crystals, our DFT code and VASP agreed within 0.05 eV on a centre and 1 point on a share nine times in ten, but another choice of orbitals often changes a share by 10 to 60% of itself, and typically moves a centre by 0.1 eV, or by 0.3 for an early metal's d and 0.7 for a metal's p."}, "notes": ["Our DFT code projects the states on free atoms' orbitals, made orthogonal by Löwdin's method, and our own script averages over energy, so counts and shares are approximate.", "A shell's centre is the mean energy of the middle 80% of its filled states, over all its element's atoms, and its marks are the means around their 10% and 90% points. Its count includes its share of the bonds, so a formally empty shell has one too.", "What a shell has below the lowest energy that is counted, as in the 2s bands of N, O and F, is left out, so its count can be short.", "Energies are from the valence-band top, and states are counted down to −12 eV. A shell may have gaps between its marks, so its centre is a mean and needn't be a level. Weight in a distant band can pull a mark far out, and the centre too.", "The shares of the highest filled and the lowest empty state are means over any states that are degenerate with them. Those within 0.3 eV can differ, since a flatter band nearby can outweigh that state.", "The rest of the states lies in shells that aren't named, such as most elements' outer s, or in no orbital, as between the atoms. Most metals' empty p shells aren't projected on, so their neighbours' counts and shares take in part of that weight.", "The remaining notes are on the crystal's structure and ground state.", "Without a U, the gap in r²SCAN+rVV10 of a compound with moments on an open d shell can be several times too narrow.", "r²SCAN+rVV10 can choose the wrong magnetic order, or give one to a crystal that really has none."], "caution": "The crystal's structure or ground state is in some doubt; see the notes after the results.", "structure": {"cell": {"a": 5.043, "b": 6.29, "c": 11.991, "alpha": 105.03, "beta": 90.41, "gamma": 112.72}, "sites": [["Ni", "1a", 0, 0, 0], ["C", "2i", 0.0083, 0.1121, 0.786], ["C", "2i", 0.0504, 0.1119, 0.6718], ["C", "2i", 0.1485, 0.7532, 0.1408], ["C", "2i", 0.2203, 0.8446, 0.771], ["C", "2i", 0.2596, 0.8441, 0.6556], ["C", "2i", 0.393, 0.6897, 0.5836], ["O", "2i", 0.1744, 0.776, 0.0384], ["O", "2i", 0.2473, 0.6366, 0.1849], ["O", "2i", 0.3859, 0.2869, 0.0709], ["N", "2i", 0.0968, 0.9781, 0.835], ["N", "2i", 0.1748, 0.9791, 0.6066], ["H", "2i", 0.0252, 0.7827, 0.3685], ["H", "2i", 0.2936, 0.7394, 0.8121], ["H", "2i", 0.2248, 0.5255, 0.5269], ["H", "2i", 0.3634, 0.44, 0.104], ["H", "2i", 0.5335, 0.784, 0.5277], ["H", "2i", 0.4854, 0.365, 0.3621], ["H", "2i", 0.5528, 0.3036, 0.027]], "relaxed_in": "r²SCAN+rVV10", "starting_structure": "a measured one from the Crystallography Open Database"}, "values": {"filled_shells": {"Ni 3d": {"electrons_per_atom": 8.2, "centre_eV": -1.46, "lower_mark_eV": -4.6, "upper_mark_eV": -0.4}, "C 2p": {"electrons_per_atom": 2.5, "centre_eV": -5.81, "lower_mark_eV": -9.6, "upper_mark_eV": -2.0}, "O 2p": {"electrons_per_atom": 4.8, "centre_eV": -4.18, "lower_mark_eV": -8.3, "upper_mark_eV": -1.5}, "N 2p": {"electrons_per_atom": 3.4, "centre_eV": -4.8, "lower_mark_eV": -9.3, "upper_mark_eV": -1.5}, "H 1s": {"electrons_per_atom": 0.6, "centre_eV": -6.33, "lower_mark_eV": -10.0, "upper_mark_eV": -3.8}}, "shares_within_0.3_eV_of_the_valence_band_top_percent": {"Ni 3d": 40, "N 2p": 22, "O 2p": 20, "C 2p": 7, "H 1s": 2, "the rest": 10}, "shares_within_0.3_eV_of_the_conduction_band_bottom_percent": {"N 2p": 44, "C 2p": 40, "O 2p": 9, "H 1s": 3, "the rest": 4}, "shares_of_the_highest_filled_state_percent": {"Ni 3d": 38, "N 2p": 23, "O 2p": 19, "C 2p": 8, "H 1s": 2, "the rest": 10}, "shares_of_the_lowest_empty_state_percent": {"N 2p": 43, "C 2p": 40, "O 2p": 9, "H 1s": 4, "the rest": 4}, "other_spins_edge_below_the_valence_band_top_eV": 0.39, "other_spins_edge_above_the_conduction_band_bottom_eV": 0.02, "top_and_bottom_have_opposite_spins": false}, "ground_state": {"method": "r²SCAN+rVV10", "program": "our DFT code", "energy_above_hull_meV_per_atom": 168, "magnetic_order": "ferromagnetic", "kind_of_order_is_decided_in_this_method": false}, "notes_on_the_results": {"notes": ["The remaining notes are on the crystal's structure and ground state.", "Its volume ends 8% smaller than in the measured structure from which it began. The calculation leaves out thermal and zero-point expansion.", "The magnetic order is undecided, since the lowest states are too close to rank with confidence."]}, "run_times": {"this_property": ["Our DFT code, r²SCAN+rVV10 single point with density of states (37 atoms, 90 k-points, 600-point k-mesh for the density of states, spin-polarised): 2.8 min on 16 vCPUs (AMD EPYC)."]}}